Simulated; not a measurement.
{"formula": "Na2SrP4O12", "space_group": "P4/nbm", "property": "Seebeck coefficient against doping and temperature", "of": {"carriers": "electrons"}, "method": {"name": "Boltzmann equation at a constant relaxation time, on r²SCAN's bands with spin–orbit coupling", "program": "The DFT code and BoltzTraP2 26.3.1", "known_error": "In our only tests with gaps over 1 eV in r²SCAN, on three oxides and TiCoSb, whose gaps reach 2.2 eV, it fell short of all 14 measured coefficients, typically by a third. Our checks add no k-points between the lines that a note describes, so a value can occasionally be off by several times what they show, above all where many bands cross near an edge, as in a supercell."}, "notes": ["Each mass is that of one parabolic band with as many electrons and the same conductivity or Seebeck coefficient.", "The values without an axis are for grains of all orientations side by side.", "While one sign of carrier conducts, the coefficient depends on how the relaxation time changes with energy, and not on its length. The second set of values has scattering in proportion to the density of states, which in doped crystals missed measurements by more, nearly always falling short, and sometimes had the wrong sign.", "The highest power factor is sought among the dopings of 10¹⁷ to 10²¹ per cm³ that give the coefficient the carriers' own sign, and leave the Fermi level within 0.5 eV of the gap.", "Doping only moves the Fermi level in the static crystal's bands, which is crude at 10²¹ per cm³. Phonon drag and polarons are left out, and whether the crystal can be so doped or so heated isn't calculated.", "The remaining notes are on the crystal's structure and ground state.", "The gap in r²SCAN is typically 20 to 30% too narrow, by our tests."], "caution": "Some of these results are doubtful; see the notes after them.", "structure": {"origin_choice": 2, "cell": {"a": 9.846, "c": 4.996}, "sites": [["Na", "4e", 0, 0, 0], ["Sr", "2a", 0.25, 0.25, 0], ["P", "8l", 0.5374, 0.25, 0.5], ["O", "8m", 0.1402, 0.8598, 0.3686], ["O", "16n", 0.0368, 0.1879, 0.272]], "relaxed_in": "r²SCAN", "starting_structure": "a measured one from the Crystallography Open Database"}, "values": {"net_doping_per_cm3": [1e+18, 1e+19, 1e+20, 1e+21], "seebeck_coefficient_microvolt_per_K": {"300 K": [-406, -215, -69, null], "600 K": [-496, -301, -126, null], "900 K": [-550, -353, -168, null]}, "seebeck_coefficient_with_scattering_by_density_of_states_microvolt_per_K": {"300 K": [-362, -175, -45, null], "600 K": [-450, -255, -90, null], "900 K": [-501, -305, -126, null]}, "seebeck_coefficient_by_axis_microvolt_per_K": {"a": {"300 K": [-406, -215, -69, null], "600 K": [-496, -300, -126, null], "900 K": [-550, -353, -168, null]}, "c": {"300 K": [-406, -215, -69, null], "600 K": [-496, -301, -126, null], "900 K": [-550, -353, -168, null]}}, "conductivity_over_relaxation_time_1e18_per_ohm_m_s": {"300 K": [0.055, 0.55, 5.3, null], "600 K": [0.054, 0.53, 5.2, null], "900 K": [0.052, 0.52, 5.1, null]}, "conductivity_over_relaxation_time_by_axis_1e18_per_ohm_m_s": {"a": {"300 K": [0.057, 0.57, 5.5, null], "600 K": [0.056, 0.55, 5.4, null], "900 K": [0.054, 0.54, 5.3, null]}, "c": {"300 K": [0.051, 0.5, 4.9, null], "600 K": [0.049, 0.49, 4.8, null], "900 K": [0.048, 0.48, 4.7, null]}}, "fermi_level_above_the_conduction_band_bottom_eV": {"300 K": [-0.06, 0.01, 0.15, null], "600 K": [-0.17, -0.04, 0.13, null], "900 K": [-0.3, -0.12, 0.11, null]}, "conductivity_mass_in_electron_masses": {"300 K": [0.51, 0.52, 0.53, null], "600 K": [0.53, 0.53, 0.54, null], "900 K": [0.54, 0.54, 0.55, null]}, "seebeck_mass_in_electron_masses": {"300 K": [0.51, 0.51, 0.51, null], "600 K": [0.51, 0.51, 0.52, null], "900 K": [0.52, 0.52, 0.52, null]}, "highest_power_factor_over_relaxation_time_1e10_W_per_m_K2_s": {"300 K": 3.0, "600 K": 8.2, "900 K": 15}, "doping_at_that_power_factor_per_cm3": {"300 K": 3e+19, "600 K": 9e+19, "900 K": 2e+20}, "seebeck_coefficient_at_that_power_factor_microvolt_per_K": {"300 K": -132, "600 K": -133, "900 K": -134}, "gap_of_these_bands_eV": 6.3}, "ground_state": {"method": "r²SCAN", "program": "dft", "energy_above_hull_meV_per_atom": 0, "magnetic_order": "none"}, "notes_on_the_results": {"notes": ["The bands have a gap of 6.30 eV, against a gap of 6.30 eV without spin–orbit coupling.", "Within 0.3 eV of their bottom, the conduction bands have minima at Γ (one valley).", "The sums count the calculated bands' states within 1.2 eV of the band edges, with BoltzTraP2's limit on the Fermi function's argument (fd._FD_XMAX) set to 60. For the second set, our script finds the mean squared velocity at each energy in bins of 0.005 meV, on up to eight randomly shifted k-meshes.", "BoltzTraP2 interpolated the bands from 314 k-points that symmetry leaves distinct, and misses further points near the edges by about 1 meV. The crystal's lattice planes lie up to 9.8 Å apart, so each k-point near a band edge was put on a line of 16 across the zone, at right angles to those planes. As a check, the sums were repeated with lines of half as many, with other random shifts. That changes the given tables of Seebeck coefficients and conductivities by 2% or less, with a coefficient's size taken as at least 86 μV/K and at most 500.", "A null Seebeck coefficient at one doping is where the Fermi level would lie over 0.5 eV beyond the gap, which wasn't calculated."]}, "run_times": {"this_property": ["r²SCAN+SOC single point with band energies, 3 runs (38 atoms, 24 k-points): from 24 s (bands at 18 k-points) to 88 s (bands at 41 k-points) on 16 vCPUs (Intel Xeon), summing to 2.6 min.", "r²SCAN+SOC single point with band energies, 2 runs (38 atoms, 24 k-points, bands at 131 k-points): 1.8 to 2.2 min each on 16 vCPUs (Intel Xeon).", "BoltzTraP2, band interpolation and Boltzmann transport, 2 runs (38 atoms, 25 bands): 24 s (158 irreducible k-points) and 29 s (314 irreducible k-points) on 4 vCPUs (AMD EPYC).", "BoltzTraP2, band interpolation and search for valleys (38 atoms, 25 bands, 58 irreducible k-points): 2 s on 4 vCPUs (Intel Xeon).", "Together these used 1.8 vCPU-hours."]}}